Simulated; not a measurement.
{"formula": "Rb4P2S6·6H2O", "space_group": "P2_1/c", "property": "surface energy and band edges", "of": {"face": "(0 1 0)", "termination": "2 H (out of SH2), with O (out of RbO) at 0.43 Å, Rb (out of RbO) at 1.99 Å, S (out of SH2) at 2.45 Å, Rb at 2.68 Å, H at 2.82 Å, HO at 3.08 Å, S at 3.23 Å, O at 3.32 Å, S at 3.66 Å, H at 3.75 Å, H at 4.01 Å, 2 P at 4.41 Å, H at 4.80 Å, H at 5.06 Å, S at 5.16 Å, O at 5.49 Å, S at 5.58 Å, HO at 5.74 Å, H at 5.99 Å, Rb at 6.13 Å, SH2 at 6.40 Å, RbO at 6.83 Å, RbO at 8.39 Å, SH2 at 8.83 Å and Rb at 9.10 Å beneath it as cut"}, "method": {"name": "r²SCAN on a slab, with HSE06 for the band edges that are marked so", "program": "dft", "known_error": "In our tests on ten faces, ionisation energies were on average 0.4 eV off in HSE06 and 0.8 in r²SCAN, and up to 1.1 and 1.7 too low (MgO), and seven faces' affinities 0.3 and 0.4 eV off on average, and up to 0.9 and 1.2; the surface energy is untested."}, "notes": ["The cut isn't flat, but goes round some atoms.", "The slab is bare and stoichiometric. A learned potential (PET-OMat) chose its cut and starting positions, from which r²SCAN relaxed it, with its middle held. A reconstruction may have been missed.", "The remaining notes are on the crystal's structure and ground state.", "The gap in r²SCAN is typically 20 to 30% too narrow, by our tests."], "caution": "Some of these results are doubtful; see the notes after them.", "structure": {"cell": {"a": 9.101, "b": 12.833, "c": 9.164, "beta": 114.94}, "sites": [["Rb", "4e", 0.1077, 0.1881, 0.1766], ["Rb", "4e", 0.3516, 0.6343, 0.8984], ["H", "4e", 0.2214, 0.5507, 0.4722], ["H", "4e", 0.3734, 0.6238, 0.5455], ["H", "4e", 0.3956, 0.0304, 0.1647], ["H", "4e", 0.3796, 0.1553, 0.8321], ["H", "4e", 0.4121, 0.158, 0.0141], ["H", "4e", 0.4565, 0.605, 0.2532], ["P", "4e", 0.1127, 0.5007, 0.1179], ["O", "4e", 0.2951, 0.5848, 0.5718], ["O", "4e", 0.4253, 0.1023, 0.2036], ["O", "4e", 0.4432, 0.1904, 0.9345], ["S", "4e", 0.0466, 0.0585, 0.7867], ["S", "4e", 0.1819, 0.652, 0.1584], ["S", "4e", 0.2728, 0.0914, 0.5773]], "relaxed_in": "r²SCAN", "starting_structure": "a calculated one from the Materials Project", "slab": {"atoms": 120, "thickness_A": 25.7, "surface_cell": {"a": 9.1, "b": 9.16, "gamma": 114.9}}}, "values": {"surface_energy_J_per_m2": 0.22, "ionisation_energy_eV": 5.34, "electron_affinity_eV": 1.51, "ionisation_energy_hse06_eV": 5.79, "electron_affinity_hse06_eV": 1.24, "gap_at_face_eV": 3.83, "tensile_surface_stress_averaged_over_directions_N_per_m": 0.1, "outer_atoms_move_out_from_slab_middle_A": {"H": {"least": -1.05, "greatest": -0.54}}}, "ground_state": {"method": "r²SCAN", "program": "dft", "energy_above_hull_meV_per_atom": 6, "magnetic_order": "none"}, "notes_on_the_results": {"notes": ["Relaxing moves H atoms by up to 3.8 Å, so the values are of a face that has rearranged, and may no longer end as it was cut.", "The cut breaks 10.6 Rb–S (3.45 to 3.71 Å) bonds per nm², besides 5.3 H···O (1.81 to 1.83 Å) and 2.6 H···S (2.27 Å) hydrogen bonds, for the two new faces together.", "Another cut of this face gives 0.18 J/m²."]}, "run_times": {"this_property": ["The learned potential PET-OMat, first guess at the structure, which DFT may not use (60 atoms): 14 s on 4 vCPUs (AMD EPYC).", "The learned potential PET-OMat, screening and relaxations of candidate slabs, 4 runs: from 4.2 min (at most 128 atoms, 1 face) to 18 min (at most 200 atoms, 6 faces) on 16 vCPUs, summing to 42 min.", "r²SCAN relaxation in a fixed cell, 9 runs (4 k-points, cell with vacuum): from 47 s (120 atoms, 7 steps) to 3.2 min (120 atoms, 15 steps) on 16 vCPUs, summing to 15 min.", "r²SCAN single point, 16 runs: from 12 s (60 atoms, 18 k-points) to 1.8 min (180 atoms, 6 k-points, cell with vacuum) on 16 vCPUs, summing to 9.8 min.", "r²SCAN single point with band energies, 6 runs: from 9 s (60 atoms, 8 k-points, bands at 1 k-point) to 3.8 min (180 atoms, 6 k-points, bands at 14 k-points, cell with vacuum) on 16 vCPUs, summing to 12 min.", "HSE06 single point with band energies (60 atoms, 4 k-points, bands at 2 k-points): 34 s on 32 vCPUs (Intel Xeon).", "HSE06 single point, 4 runs (cell with vacuum): from 49 s (60 atoms, 4 k-points) to 2.2 min (120 atoms, 2 k-points) on 16 vCPUs, summing to 5.7 min.", "Together these used 23 vCPU-hours.", "These runs were for 5 cuts of its faces together."]}}